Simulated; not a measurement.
{"formula": "Pt9Ga2Sb", "space_group": "P4/mmm", "property": "electric field gradients and quadrupole couplings", "method": {"name": "r²SCAN", "program": "dft", "known_error": "These runs use's own PAW data, which differ from the ground state's."}, "notes": ["The gradients are for atoms at rest. Vzz is the tensor's principal value of largest size. A coupling is the size of eQVzz/h, for the isotope's tabulated quadrupole moment Q (Stone, IAEA, INDC(NDS)-0833, 2021). A site's number counts its element's sites in the structure's order.", "Spin–orbit coupling is left out, which can move the gradients at and beside Pt and Sb. In our tests it moved some heavy elements' by next to nothing, and Bi's in Bi₂Se₃ by over half."], "caution": "Some of these results are doubtful; see the notes after them.", "structure": {"cell": {"a": 3.957, "c": 11.861}, "sites": [["Pt", "1a", 0, 0, 0], ["Pt", "2e", 0, 0.5, 0.5], ["Pt", "2g", 0, 0, 0.3367], ["Pt", "4i", 0, 0.5, 0.175], ["Ga", "2h", 0.5, 0.5, 0.3425], ["Sb", "1c", 0.5, 0.5, 0]], "relaxed_in": "r²SCAN", "starting_structure": "a calculated one from the Alexandria database"}, "values": {"sites": {"Pt1": {"Vzz_1e21_V_per_m2": -22.1, "asymmetry": 0.0, "Vzz_axis": "along c"}, "Pt2": {"Vzz_1e21_V_per_m2": -13.6, "asymmetry": 0.03, "Vzz_axis": "at right angles to c"}, "Pt3": {"Vzz_1e21_V_per_m2": -13.0, "asymmetry": 0.0, "Vzz_axis": "along c"}, "Pt4": {"Vzz_1e21_V_per_m2": -16.7, "asymmetry": 0.03, "Vzz_axis": "at right angles to c"}, "Ga": {"Vzz_1e21_V_per_m2": -0.39, "asymmetry": 0.0, "isotope": "69Ga", "quadrupole_coupling_size_MHz": 1.62, "highest_NQR_line_MHz": 0.808}, "Sb": {"Vzz_1e21_V_per_m2": 4.36, "asymmetry": 0.0, "isotope": "121Sb", "quadrupole_coupling_size_MHz": 57.2, "highest_NQR_line_MHz": 17.2}}}, "ground_state": {"method": "r²SCAN", "program": "dft", "energy_above_hull_meV_per_atom": 28, "magnetic_order": "none"}, "notes_on_the_results": {"notes": ["By Löwdin's projections in the DFT code, Pt1's d orbitals hold 9.10 electrons, and dxy + dx²−y² − (dxz + dyz)/2 − dz² is −0.02, with z along the axis of Vzz; Pt2's d orbitals hold 8.98 electrons, and dxy + dx²−y² − (dxz + dyz)/2 − dz² is +0.05, with z along the axis of Vzz; Pt4's d orbitals hold 9.03 electrons, and dxy + dx²−y² − (dxz + dyz)/2 − dz² is +0.03, with z along the axis of Vzz. These counts move charge from anions to cations, so they compare only between sites with like neighbours, and to about 0.03 electron. A positive imbalance makes Vzz more positive, but uneven p orbitals, which aren't counted, often outweigh it.", "The gradient at Pt1, Pt2, Pt3 and Pt4 is what is left of large parts that cancel.", "At Ga and Sb, a coarser mesh of k-points may change the gradient by up to a quarter, or by 0.04 × 10²¹ V/m² where it is small.", "We haven't compared a gradient at Pt1, Pt2, Pt3 and Pt4 with measurement, so the known error doesn't cover it."]}, "run_times": {"this_property": ["r²SCAN single point with electric field gradients (12 atoms, 1,014 k-points): 1.7 min on 4 vCPUs (Intel Xeon).", "r²SCAN single point with electric field gradients on a coarser k-mesh as a check (12 atoms, 486 k-points): 35 s on 4 vCPUs (Intel Xeon).", "r²SCAN single point (12 atoms, 486 k-points): 35 s on 4 vCPUs (AMD EPYC).", "Together these used 12 vCPU-minutes."]}}